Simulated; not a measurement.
{"formula": "C2H7O8PSr", "space_group": "P2_1/c", "property": "refractive index and optical absorption", "method": {"name": "r²SCAN+rVV10 by independent particles, moved to HSE06's gap, without excitons, local fields, phonons or spin–orbit coupling", "program": "dft", "known_error": "In our tests on 54 crystals with direct gaps over 1.2 eV, it missed the refractive index measured below the gap by 3% on average, while Abbe numbers were about a quarter too high, and absorption near the edge was often only half the measured."}, "notes": ["The onsets share the error of HSE06's gap. In our tests on 19 crystals other than halides to which it gave over 6 eV, HSE06 missed the measured gap, mostly an edge of absorption, by 0.65 eV on average, and was usually too narrow.", "Coordinates of k are in the reciprocal axes of the conventional cell.", "The remaining notes are on the crystal's structure and ground state.", "The gap in r²SCAN+rVV10 is typically 20 to 30% too narrow, by our tests."], "values": {"refractive_index_at_long_wavelengths": 1.6, "electronic_permittivity": 2.57, "refractive_index_at_589_nm": 1.61, "refractive_index_at_589_nm_by_polarisation": {"at 7° from a": 1.57, "along b": 1.63, "nearly perpendicular to the ab plane": 1.64}, "birefringence_at_long_wavelengths": 0.068, "birefringence_at_589_nm": 0.07, "abbe_number": 69, "onset_of_direct_absorption_at_1_per_μm_eV": 6.98, "onset_above_band_gap_eV": 0.1, "onset_of_direct_absorption_at_10_per_μm_eV": 6.99, "direct_absorption_at_589_nm_per_μm": 0, "efficiency_of_an_ideal_solar_cell_0.5_μm_thick_by_direct_absorption_percent": 0.0}, "structure": {"cell": {"a": 6.107, "b": 11.149, "c": 11.873, "beta": 118.81}, "sites": [["Sr", "4e", 0.1445, 0.0819, 0.1915], ["H", "4e", 0.0521, 0.6468, 0.7851], ["H", "4e", 0.2269, 0.5735, 0.1702], ["H", "4e", 0.2411, 0.1292, 0.5085], ["H", "4e", 0.3238, 0.6381, 0.2968], ["H", "4e", 0.3443, 0.6301, 0.5942], ["H", "4e", 0.4327, 0.0436, 0.812], ["H", "4e", 0.4831, 0.1888, 0.7176], ["C", "4e", 0.2013, 0.195, 0.9288], ["C", "4e", 0.3547, 0.211, 0.5295], ["P", "4e", 0.359, 0.6732, 0.98], ["O", "4e", 0.1484, 0.0981, 0.9629], ["O", "4e", 0.1395, 0.2235, 0.8138], ["O", "4e", 0.2113, 0.5721, 0.2486], ["O", "4e", 0.1946, 0.5959, 0.8559], ["O", "4e", 0.2224, 0.7093, 0.4652], ["O", "4e", 0.4205, 0.2435, 0.1532], ["O", "4e", 0.4189, 0.5869, 0.6782], ["O", "4e", 0.4284, 0.6003, 0.0988]], "relaxed_in": "r²SCAN+rVV10", "starting_structure": "a measured one from the Crystallography Open Database"}, "ground_state": {"method": "r²SCAN+rVV10", "program": "dft", "energy_above_hull_meV_per_atom": 91, "magnetic_order": "none"}, "notes_on_the_results": {"notes": ["Every transition is moved up by 1.26 eV, which makes the least direct gap 6.98 eV, as in HSE06. The band gap in HSE06 is 6.88 eV, and without phonons nothing is absorbed between the two.", "The transition across r²SCAN+rVV10's least direct gap, at a point near k = (0.5, 0.43, −0.01), is weak: its Kane energy 2|p|²/m is 0.49 eV, as a mean over polarisations. Several states lie at each end, and the Kane energy is summed over those at one end. The first transition at that point whose mean Kane energy is 1 eV or more lies 0.84 eV higher. But absorption is strong just above that gap, so the transition across the least direct gap doesn't describe the edge.", "The polarisations' onsets lie close together: their spread, from where one reaches 1 per μm to where all do, is 0.02 eV.", "Up to 14 eV, the mean ε₂, smoothed by 0.1 eV, has peaks of 0.61 at 7.1 eV, 2.0 at 8.0 eV, 2.8 at 11.0 eV and 2.5 at 12.2 eV."]}, "run_times": {"this_property": ["HSE06 single point with band energies (76 atoms, 12 k-points, bands at 9 k-points): 39 s on 32 vCPUs (AMD EPYC).", "r²SCAN+rVV10 single point with independent-particle optics (76 atoms, 24 k-points, 12-point k-mesh for the optics, 363 bands, k·p interpolation between the k-points): 56 s on 16 vCPUs (AMD EPYC).", "r²SCAN+rVV10 single point with independent-particle optics (76 atoms, 24 k-points, 1 k-point for the optics, 149 empty bands): 44 s on 16 vCPUs (AMD EPYC).", "Together these used 47 vCPU-minutes."]}}